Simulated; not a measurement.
{"formula": "C12H13CsO9", "space_group": "P-1", "property": "refractive index and optical absorption", "method": {"name": "r²SCAN+rVV10 by independent particles, moved to HSE06's gap, without excitons, local fields, phonons or spin–orbit coupling", "program": "dft", "known_error": "In our tests on 54 crystals with direct gaps over 1.2 eV, it missed the refractive index measured below the gap by 3% on average, while Abbe numbers were about a quarter too high, and absorption near the edge was often only half the measured."}, "notes": ["Coordinates of k are in the reciprocal axes of the conventional cell.", "The remaining notes are on the crystal's structure and ground state.", "The gap in r²SCAN+rVV10 is typically 20 to 30% too narrow, by our tests."], "values": {"refractive_index_at_long_wavelengths": 1.65, "electronic_permittivity": 2.72, "refractive_index_at_589_nm": 1.67, "refractive_index_at_589_nm_by_polarisation": {"at 8° from b": 1.64, "at 18° from a": 1.67, "at 32° from c": 1.69}, "birefringence_at_long_wavelengths": 0.05, "birefringence_at_589_nm": 0.052, "abbe_number": 53, "onset_of_direct_absorption_at_1_per_μm_eV": 5.61, "onset_above_band_gap_eV": 0.04, "onset_of_direct_absorption_at_10_per_μm_eV": 6.49, "direct_absorption_at_589_nm_per_μm": 0, "efficiency_of_an_ideal_solar_cell_0.5_μm_thick_by_direct_absorption_percent": 0.0}, "structure": {"cell": {"a": 8.048, "b": 9.612, "c": 9.791, "alpha": 117.1, "beta": 93.95, "gamma": 98.92}, "sites": [["Cs", "2i", 0.2334, 0.0471, 0.3134], ["H", "2i", 0.005, 0.439, 0.8077], ["H", "2i", 0.0154, 0.4096, 0.5406], ["H", "2i", 0.0756, 0.8132, 0.4365], ["H", "2i", 0.1588, 0.1408, 0.9889], ["H", "2i", 0.1741, 0.6907, 0.0278], ["H", "2i", 0.235, 0.8328, 0.5547], ["H", "2i", 0.2529, 0.6608, 0.3249], ["H", "2i", 0.2809, 0.4674, 0.9588], ["H", "2i", 0.2912, 0.5441, 0.5017], ["H", "2i", 0.3431, 0.086, 0.771], ["H", "2i", 0.4204, 0.8095, 0.9927], ["H", "2i", 0.4736, 0.4087, 0.0739], ["H", "2i", 0.5176, 0.695, 0.7335], ["C", "2i", 0.0081, 0.7509, 0.8951], ["C", "2i", 0.1235, 0.4987, 0.7927], ["C", "2i", 0.1238, 0.4774, 0.6316], ["C", "2i", 0.1591, 0.6803, 0.9114], ["C", "2i", 0.2442, 0.2554, 0.7533], ["C", "2i", 0.2685, 0.5485, 0.6111], ["C", "2i", 0.2727, 0.4358, 0.8356], ["C", "2i", 0.3113, 0.9119, 0.8723], ["C", "2i", 0.3285, 0.7632, 0.8863], ["C", "2i", 0.4008, 0.6375, 0.7534], ["C", "2i", 0.4432, 0.5203, 0.8144], ["C", "2i", 0.4625, 0.5944, 0.2971], ["O", "2i", 0.0394, 0.2397, 0.2206], ["O", "2i", 0.0675, 0.1998, 0.9798], ["O", "2i", 0.1208, 0.1643, 0.6556], ["O", "2i", 0.1956, 0.8085, 0.448], ["O", "2i", 0.2724, 0.0218, 0.9899], ["O", "2i", 0.3011, 0.5742, 0.2411], ["O", "2i", 0.3424, 0.9214, 0.7513], ["O", "2i", 0.3665, 0.2074, 0.8052], ["O", "2i", 0.4734, 0.3052, 0.5709]], "relaxed_in": "r²SCAN+rVV10", "starting_structure": "a measured one from the Crystallography Open Database"}, "ground_state": {"method": "r²SCAN+rVV10", "program": "dft", "energy_above_hull_meV_per_atom": 151, "magnetic_order": "none"}, "notes_on_the_results": {"notes": ["Every transition is moved up by 1.05 eV, which makes the least direct gap 5.61 eV, as in HSE06. The band gap in HSE06 is 5.57 eV, and without phonons nothing is absorbed between the two.", "The transition across r²SCAN+rVV10's least direct gap, at a point near k = (−0.33, 0.08, 0.25), is weak: its Kane energy 2|p|²/m is 0.21 eV, as a mean over polarisations. The first transition at that point whose mean Kane energy is 1 eV or more lies 1.05 eV higher.", "Some polarisation reaches 1 per μm at 5.61 eV, and at 6.28 eV all of them do, a spread of 0.66 eV. The first polarisation lies at 17° from a and the last nearly perpendicular to the ab plane, 79° apart.", "Up to 13 eV, the mean ε₂, smoothed by 0.1 eV, has peaks of 1.2 at 6.7 eV, 2.5 at 8.2 eV and 2.0 at 10.2 eV.", "The onsets share the error of HSE06's gap. In our tests on crystals other than halides to which it gave 4 to 6 eV, HSE06 missed 14 measured band gaps by 0.4 eV on average, nearly always too narrow, and 28 edges of absorption by as much, either way."]}, "run_times": {"this_property": ["HSE06 single point with band energies (70 atoms, 8 k-points, bands at 5 k-points): 32 s on 32 vCPUs (AMD EPYC).", "r²SCAN+rVV10 single point with independent-particle optics (70 atoms, 36 k-points, 287 bands, k·p interpolation between the k-points): 71 s on 16 vCPUs (AMD EPYC).", "r²SCAN+rVV10 single point with independent-particle optics (70 atoms, 36 k-points, 1 k-point for the optics, 111 empty bands): 44 s on 16 vCPUs (AMD EPYC).", "Together these used 48 vCPU-minutes."]}}